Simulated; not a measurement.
{"formula": "C7H7N5O3", "space_group": "P-1", "property": "electric field gradients and quadrupole couplings", "method": {"name": "r²SCAN+rVV10", "program": "dft", "known_error": "In our tests on 74 crystals, 83 quadrupole couplings of various elements lay typically 10% from the measured ones, and within 25% four times in five, though small ones can be far off."}, "notes": ["The gradients are for atoms at rest. Vzz is the tensor's principal value of largest size. A coupling is the size of eQVzz/h, for the isotope's tabulated quadrupole moment Q (Stone, IAEA, INDC(NDS)-0833, 2021). A site's number counts its element's sites in the structure's order.", "Our tests had no ²H, and no ¹⁴N in a molecule. Where water or a CH₃, NH₃ or NH₄ group turns, a measured coupling is an average, and can be far smaller.", "The remaining notes are on the crystal's structure and ground state.", "In a crystal of molecules, the gap in r²SCAN+rVV10 was typically 35 to 45% narrower than by G₀W₀ in our tests."], "caution": "Some of these results are doubtful; see the notes after them.", "values": {"sites": {"C1": {"Vzz_1e21_V_per_m2": -3.15, "asymmetry": 0.88}, "C2": {"Vzz_1e21_V_per_m2": -3.7, "asymmetry": 0.81}, "C3": {"Vzz_1e21_V_per_m2": -2.98, "asymmetry": 0.75}, "C4": {"Vzz_1e21_V_per_m2": -1.89, "asymmetry": 0.97}, "C5": {"Vzz_1e21_V_per_m2": 1.14, "asymmetry": 0.47}, "C6": {"Vzz_1e21_V_per_m2": -1.96, "asymmetry": 0.19}, "C7": {"Vzz_1e21_V_per_m2": -2.49, "asymmetry": 0.08}, "H1": {"Vzz_1e21_V_per_m2": 2.55, "asymmetry": 0.07, "isotope": "2H", "quadrupole_coupling_size_MHz": 0.176, "highest_NQR_line_MHz": 0.135}, "H2": {"Vzz_1e21_V_per_m2": 3.61, "asymmetry": 0.16, "isotope": "2H", "quadrupole_coupling_size_MHz": 0.249, "highest_NQR_line_MHz": 0.197}, "H3": {"Vzz_1e21_V_per_m2": 2.63, "asymmetry": 0.05, "isotope": "2H", "quadrupole_coupling_size_MHz": 0.182, "highest_NQR_line_MHz": 0.139}, "H4": {"Vzz_1e21_V_per_m2": 2.24, "asymmetry": 0.25, "isotope": "2H", "quadrupole_coupling_size_MHz": 0.155, "highest_NQR_line_MHz": 0.126}, "H5": {"Vzz_1e21_V_per_m2": 2.89, "asymmetry": 0.09, "isotope": "2H", "quadrupole_coupling_size_MHz": 0.2, "highest_NQR_line_MHz": 0.154}, "H6": {"Vzz_1e21_V_per_m2": 2.81, "asymmetry": 0.13, "isotope": "2H", "quadrupole_coupling_size_MHz": 0.194, "highest_NQR_line_MHz": 0.152}, "H7": {"Vzz_1e21_V_per_m2": 3.01, "asymmetry": 0.17, "isotope": "2H", "quadrupole_coupling_size_MHz": 0.208, "highest_NQR_line_MHz": 0.165}, "O1": {"Vzz_1e21_V_per_m2": -16.9, "asymmetry": 0.95, "isotope": "17O", "quadrupole_coupling_size_MHz": 10.4, "highest_NQR_line_MHz": 2.78}, "O2": {"Vzz_1e21_V_per_m2": -14.2, "asymmetry": 0.33, "isotope": "17O", "quadrupole_coupling_size_MHz": 8.76, "highest_NQR_line_MHz": 2.57}, "O3": {"Vzz_1e21_V_per_m2": -15.9, "asymmetry": 0.99, "isotope": "17O", "quadrupole_coupling_size_MHz": 9.87, "highest_NQR_line_MHz": 2.61}, "N1": {"Vzz_1e21_V_per_m2": -7.35, "asymmetry": 0.1, "Vzz_axis": "at 90° to its shortest bond (to C)", "isotope": "14N", "quadrupole_coupling_size_MHz": 3.63, "highest_NQR_line_MHz": 2.81}, "N2": {"Vzz_1e21_V_per_m2": -7.66, "asymmetry": 0.47, "Vzz_axis": "at 86° to the line to its nearest atom, an H", "isotope": "14N", "quadrupole_coupling_size_MHz": 3.79, "highest_NQR_line_MHz": 3.28}, "N3": {"Vzz_1e21_V_per_m2": -6.79, "asymmetry": 0.32, "Vzz_axis": "at 49° to its shortest bond (to C)", "isotope": "14N", "quadrupole_coupling_size_MHz": 3.36, "highest_NQR_line_MHz": 2.78}, "N4": {"Vzz_1e21_V_per_m2": 6.01, "asymmetry": 0.5, "Vzz_axis": "at 33° to its shortest bond (to C)", "isotope": "14N", "quadrupole_coupling_size_MHz": 2.97, "highest_NQR_line_MHz": 2.6}, "N5": {"Vzz_1e21_V_per_m2": -4.6, "asymmetry": 0.49, "Vzz_axis": "at 89° to the line to its nearest atom, an H", "isotope": "14N", "quadrupole_coupling_size_MHz": 2.27, "highest_NQR_line_MHz": 1.99}}}, "structure": {"cell": {"a": 6.7, "b": 7.584, "c": 7.89, "alpha": 93.72, "beta": 104.95, "gamma": 108.59}, "sites": [["C", "2i", 0.1497, 0.504, 0.2239], ["C", "2i", 0.1921, 0.3227, 0.1694], ["C", "2i", 0.2188, 0.0589, 0.3488], ["C", "2i", 0.2447, 0.3761, 0.475], ["C", "2i", 0.2639, 0.0327, 0.5309], ["C", "2i", 0.2949, 0.1779, 0.6625], ["C", "2i", 0.3147, 0.927, 0.7771], ["H", "2i", 0.0524, 0.226, 0.064], ["H", "2i", 0.1172, 0.4413, 0.7732], ["H", "2i", 0.2407, 0.6236, 0.1717], ["H", "2i", 0.2462, 0.6562, 0.4958], ["H", "2i", 0.3276, 0.8361, 0.8756], ["H", "2i", 0.3517, 0.1818, 0.94], ["H", "2i", 0.5072, 0.4556, 0.1958], ["O", "2i", 0.0783, 0.533, 0.8384], ["O", "2i", 0.1837, 0.947, 0.2159], ["O", "2i", 0.3793, 0.3545, 0.1122], ["N", "2i", 0.2165, 0.2433, 0.3357], ["N", "2i", 0.2295, 0.5337, 0.4161], ["N", "2i", 0.2755, 0.8758, 0.6061], ["N", "2i", 0.2848, 0.3516, 0.6435], ["N", "2i", 0.3288, 0.1089, 0.818]], "relaxed_in": "r²SCAN+rVV10", "starting_structure": "a measured one from the Crystallography Open Database"}, "ground_state": {"method": "r²SCAN+rVV10", "program": "dft", "energy_above_hull_meV_per_atom": 154, "magnetic_order": "none"}, "notes_on_the_results": {"notes": ["By Löwdin's projections, N1's p orbital along the axis of Vzz holds 1.55 electrons, and the two across it 1.19 each on average; N2's p orbital along the axis of Vzz holds 1.62 electrons, and the two across it 1.24 each on average; N3's p orbital along the axis of Vzz holds 1.53 electrons, and the two across it 1.20 each on average. These counts move charge from anions to cations, so they compare only between sites with like neighbours, and to about 0.03 electron. In our tests such counts followed large changes of a gradient, but not always those of about 10%.", "Where the asymmetry is near 1, Vzz's sign and axis say little.", "The remaining notes are on the crystal's structure and ground state.", "Its volume ends 6% smaller than in the measured structure from which it began. The calculation leaves out thermal and zero-point expansion."]}, "run_times": {"this_property": ["r²SCAN+rVV10 single point with electric field gradients (44 atoms, 120 k-points): 17 s on 16 vCPUs (AMD EPYC).", "r²SCAN+rVV10 single point (44 atoms, 120 k-points): 28 s on 16 vCPUs (AMD EPYC).", "Together these used 12 vCPU-minutes."]}}